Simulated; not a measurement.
{"property": "core-level binding energies and their shifts (XPS)", "surface": "Si(100)-(2×1), with one OH and one H on each dimer, and every OH on the same side of the row", "species": "CF2 (difluorocarbene), after a reaction on the surface. It has become CHF2 (with H from the slab, bonded to the surface's O). Within the slab 1 O–H bond opened.", "structure_from": "r²SCAN+rVV10 in our DFT code relaxed it, after a search with a learned potential. That search was for the whole adsorbate and met this product on the way, so other products may lie lower, and the barrier to it wasn't calculated. In that functional it lies at -2.85 eV from the clean slab and the free adsorbate.", "series": ["Core levels of the products of the adsorption of CFx on Si(100)-(2×1), with one OH and one H on each dimer, and every OH on the same side of the row, changing the number of F", "Core levels of the products of the adsorption of CF2 on the hydroxylated (100) faces of Si and Ge, changing the share of Ge", "Core levels of the products of the adsorption of CF2 on Si(100), changing how the surface is ended"], "slab": "The slab was cut from the bulk crystal, with 7 atomic layers and an H-capped back. The lowest 2 layers and their H are held. The best arrangements from annealing with the learned potential PET-MAD-S were at most 0.01 eV lower in DFT. Here its cell has 56 Si, 24 H, 4 O, C and 2 F in all, on 1.18 nm², which makes 0.85 of the added species per nm². The clean face is metastable, as a rearranged form of a slab of 84 atoms lies about 0.8 eV lower in r²SCAN+rVV10.", "definition": "A binding energy is the energy that takes one electron out of that atom's core shell, with the other electrons relaxed and the nuclei held, as in the main line of an X-ray photoelectron spectrum (XPS). It counts from the clean face's vacuum level, with the substrate's own lines held where they are on the clean face, as spectra are aligned in practice. A measured spectrum counts from the sample's Fermi level, and so lies several eV lower, so it's the distances between the lines here, the substrate's included, that compare with one. A shift is this line less the other, so that a positive one is a higher binding energy. Its initial-state part is the change in the depth of the shell's Kohn–Sham level without a hole, and its final-state part is the rest, which is negative where the hole is better screened. Satellites, multiplets and vibrations are left out.", "method": "Plane-wave PAW DFT in VASP 6.6.1, in r²SCAN, HSE06 and PBEsol, all on that one structure, with a cutoff of 450 eV, real-space projectors, Gaussian smearing of 0.05 eV, a shifted 2×2 mesh, and the Coulomb kernel cut off across the vacuum. The PAW files are Si_GW, H, O, C and F. Each energy is the difference of two self-consistent total energies, with and without the hole (ΔSCF). The hole is spherical and has no spin, and the rest of the core is frozen. The runs have no spin. The electron leaves the slab. Our own classical correction turns the thin slab, with a hole in every cell, into a thick solid with one hole. It treats the hole as a charge in a layered dielectric (after Komsa and Pasquarello, Phys. Rev. Lett. 110, 095505, 2013), whose permittivity is the slab's own answer to a field in r²SCAN. With a hole the bands' fillings are held, with few or no empty bands, so VASP's warnings of too few bands and of their order are expected. The energy is minimised until a step gains under 3 meV, or for at most 16 steps (twice, if those still gain over 30), in PBEsol from the ground state's orbitals, and then in each other functional from the last one's. That aims at the state which grows out of the ground state, though where the hole pulls an empty level down, electrons can drift into it. HSE06 took one point of that mesh, plus r²SCAN's change from there to the whole mesh. Charges are Bader's, from critic2, and count the hole's own. They're only a rough guide to a shift, since a hole makes its atom's basin swell, and the border between two atoms of one element moves easily. So a species' gain of Bader electrons overstates what the hole draws from the slab, most of all where its atom is bonded to the surface. A bond here is a distance within about 0.4 Å of the sum of two covalent radii.", "scale": "The calculation gives only differences, so each functional is made to match one measured line of each element, which no shift depends on: C 1s at 290.84 eV in CH4 gas (as given by Wang and Chong, 2025); F 1s at 694.31 eV in HF gas (as given by Beach, 1985); O 1s at 539.9 eV in H2O gas (as given by Ozaki et al., 2016); Si 2p3/2 at 107.1 eV in SiH4 gas (our estimate from the 107.3 eV that Ozaki et al., 2016 give for Si 2p, which we take for the doublet's centre).", "known_errors": "Our lab check was on bare and ended faces of Si, Ge, diamond and SiC, small organic molecules on Si and Ge, and bare III–V faces. r²SCAN missed 31 measured shifts between two lines of one element in one sample by 0.12 eV on average, or 25% of their mean size (HSE06 by 0.12 eV and PBEsol by 0.14 eV), and by 0.6 at most, and had the right sign in 24 of the 25 of 0.2 eV or more. It missed 6 distances between lines of unlike elements by 0.17 eV on average, or 0.06% (HSE06 by 0.16 eV and PBEsol by 0.24 eV), and by 0.3 at most. In a change of those from one species or surface to another it missed by 0.23 eV, or 25% of the changes' mean size. That met our own marks. On the molecules by which we chose the PAW files, r²SCAN's shifts differed on average from those of all-electron PySCF, whose whole core relaxes, by 0.05 eV for C (1%; 10 molecules; 0.03 eV in the final-state part alone), 0.03 eV for F (3%; 8 molecules; 0.01 eV in the final-state part alone), 0.03 eV for O (2%; 8 molecules; 0.05 eV in the final-state part alone) and 0.18 eV for Si (7%; 6 molecules; 0.11 eV in the final-state part alone). In tests on a few insulators and semiconductors, a line moved by 0.03 eV on average and 0.16 at most with the holes twice as far apart, at the same coverage (21 holes, in PBEsol); by 0.03 eV on average and 0.10 at most with a thicker slab (9 holes, in PBEsol); by 0.01 eV on average and 0.08 at most with a finer k-mesh (15 holes, in PBEsol); by 0.03 eV on average and 0.13 at most with a cutoff of 600 eV and exact projectors (9 holes, in r²SCAN). No shift of a surface species from a free molecule was checked against measurements, and such a one also has the error of the face's vacuum level. The lines are for this coverage, and include the field of the species in the other cells. In three PBEsol tests outside metals, a quarter of the coverage moved a line by 0.14 to 0.37 eV, or 14 to 27% of the species' change to the vacuum level. A line also depends on its structure: bonds 0.02 Å shorter moved one molecule's Hf 4f by 0.22 eV.", "substrate": {"about": "Its own lines are of a hole on one atom near the clean slab's middle, which is only 6 Å under its outermost atoms, moved by their initial-state shifts to the mean of that element's atoms there.", "binding_energy_eV": {"Si 2p3/2": {"r²SCAN": 103.57, "HSE06": 103.68, "PBEsol": 103.71}}, "standard_deviation_of_those_atoms'_levels_in_r²SCAN_eV": {"Si": 0.15}, "electronic_permittivity_in_the_slab's_middle_in_r²SCAN": 11.2, "change_of_the_vacuum_level_from_the_clean_face's_in_r²SCAN_eV": 0.49}, "lines": [{"line": "C 1s", "atom": "C1", "which_is": "C in CHF2, bonded to H and 2 F, and to O of the surface", "atoms_like_it_with_itself": 1, "bond_lengths_ang": {"H": [1.09], "F": [1.35, 1.37], "surface O": [1.36]}, "height_over_the_clean_face's_outermost_heavy_atom_ang": 0.9, "doubt": "Its energy was slow to settle, probably as electrons drifted into a level that the hole pulls down. So every functional's value may include some or all of that transfer, and a measured line may be split, or lie higher. ", "binding_energy_eV": {"r²SCAN": 295.39, "HSE06": 295.57, "PBEsol": 295.14}, "shifts": [{"from": "free CF2's C bonded to 2 F", "eV": {"r²SCAN": -2.81, "HSE06": -3.0, "PBEsol": -2.97}, "initial-state_part_in_r²SCAN_eV": -0.02, "final-state_part_in_r²SCAN_eV": -2.79}], "in_r²SCAN": {"bader_charge_without_and_with_the_hole_e": [1.76, 0.72], "species'_gain_of_bader_electrons_with_the_hole": 0.75, "correction_for_the_hole's_images_already_included_eV": 2.88}}, {"line": "F 1s", "atom": "F2", "which_is": "F in CHF2, bonded to C", "atoms_like_it_with_itself": 2, "bond_lengths_ang": {"C": [1.37]}, "height_over_the_clean_face's_outermost_heavy_atom_ang": 1.2, "binding_energy_eV": {"r²SCAN": 691.4, "HSE06": 691.39, "PBEsol": 691.35}, "shifts": [{"from": "free CF2's F bonded to C", "eV": {"r²SCAN": -4.09, "HSE06": -4.07, "PBEsol": -4.18}, "initial-state_part_in_r²SCAN_eV": -2.19, "final-state_part_in_r²SCAN_eV": -1.9}], "in_r²SCAN": {"bader_charge_without_and_with_the_hole_e": [-0.68, 0.06], "species'_gain_of_bader_electrons_with_the_hole": 0.21, "range_of_the_like_atoms'_initial-state_shifts_from_this_one_eV": [0.0, 0.07], "correction_for_the_hole's_images_already_included_eV": 2.96}}, {"line": "O 1s", "atom": "O3", "which_is": "surface O bonded to Si, and to C of the species", "atoms_like_it_with_itself": 1, "bond_lengths_ang": {"Si": [1.69], "species C": [1.36]}, "height_over_the_clean_face's_outermost_heavy_atom_ang": 0.0, "binding_energy_eV": {"r²SCAN": 537.04, "HSE06": 537.03, "PBEsol": 537.03}, "in_r²SCAN": {"bader_charge_without_and_with_the_hole_e": [-1.42, -0.82], "correction_for_the_hole's_images_already_included_eV": 2.7}}], "agreement_of_the_functionals": {"shifts_whose_sign_they_agree_on": 2, "shifts_whose_sign_they_disagree_on": 0, "their_mean_span": "0.15 eV, or 4% of the shifts' mean size"}, "clean_face's_top_atoms'_binding_energies_in_r²SCAN_eV": ["O bonded to H and Si, 0.0 Å deep: 536.60"], "structure": {"about": "In Å, with z along the outward normal. The atoms with lines are numbered, and the rest of the species and the slab's nearest atoms follow.", "cell_ang": [[10.872, 0.0, 0.0], [0.0, 10.872, 0.0], [0.0, 0.0, 23.0]], "atoms": ["C1 0.00 0.00 0.00", "F2 1.21 -0.59 0.27", "O3 -0.66 -0.71 -0.95", "H 0.19 1.04 -0.26", "F -0.73 -0.05 1.14", "Si -0.06 -1.04 -2.50", "O 2.22 2.24 -0.93", "H -2.73 -2.72 -0.42", "H 2.02 -3.10 -1.05", "H 2.78 2.90 -0.51", "Si -1.85 -1.95 -3.71", "Si 2.69 1.75 -2.45", "Si 1.67 -2.73 -2.46", "Si 0.88 0.80 -3.64"]}, "run_times": ["the ground state of a slab in VASP, in PBEsol and then r²SCAN, with its answer to a field (87 atoms): 641 s on 16 vCPUs (Intel Xeon).", "the ground state of a slab in VASP, in PBEsol and then r²SCAN and then HSE06 (87 atoms): 642 s on 16 vCPUs (AMD EPYC).", "a core hole of a slab in VASP, in PBEsol and then r²SCAN, 3 runs (87 atoms): 230 to 279 s each on 16 vCPUs (AMD EPYC, Intel Xeon).", "a core hole of a slab in VASP, in PBEsol and then r²SCAN and then HSE06, 3 runs (87 atoms): 336 to 469 s each on 16 vCPUs (AMD EPYC)."]}